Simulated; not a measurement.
{"formula": "Hf2ZrPd4Sb4", "space_group": "I-42m", "property": "Seebeck coefficient against doping and temperature", "of": {"carriers": "electrons"}, "method": {"name": "Boltzmann equation at a constant relaxation time, on r²SCAN's bands with spin–orbit coupling", "program": "The DFT code and BoltzTraP2 26.3.1", "known_error": "In our tests on 18 doped crystals with gaps under 1 eV in r²SCAN, it missed 76 measured coefficients by 24 μV/K in the median, and nine in ten by under 100."}, "notes": ["BoltzTraP2 interpolated the bands from 282 k-points that symmetry leaves distinct, and misses further points near the edges by about 1 meV.", "In an intermetallic compound of a transition metal, HSE06 can make the gap far too wide.", "Each mass is that of one parabolic band with as many electrons and the same conductivity or Seebeck coefficient. Those are of the electrons alone, and count the undoped crystal's own among them.", "The values without an axis are for grains of all orientations side by side.", "While one sign of carrier conducts, the coefficient depends on how the relaxation time changes with energy, and not on its length. The second set of values has scattering in proportion to the density of states, which in doped crystals missed measurements by more, nearly always falling short, and sometimes had the wrong sign.", "Doping only moves the Fermi level in the static crystal's bands, which is crude at 10²¹ per cm³. Phonon drag and polarons are left out, and whether the crystal can be so doped or so heated isn't calculated."], "caution": "Some of these results are doubtful; see the notes after them.", "structure": {"cell": {"a": 6.336, "c": 12.452}, "sites": [["Hf", "4d", 0, 0.5, 0.25], ["Zr", "2a", 0, 0, 0], ["Pd", "8i", 0.2407, 0.2407, 0.13], ["Sb", "4c", 0, 0.5, 0], ["Sb", "4e", 0, 0, 0.2606]], "relaxed_in": "r²SCAN", "starting_structure": "a calculated one from the Open Quantum Materials Database"}, "values": {"net_doping_per_cm3": [1e+18, 1e+19, 1e+20, 1e+21], "seebeck_coefficient_microvolt_per_K": {"300 K": [-574, -378, -201, -72], "600 K": [-679, -489, -296, -127], "900 K": [-145, -496, -348, -163]}, "seebeck_coefficient_with_scattering_by_density_of_states_microvolt_per_K": {"300 K": [-472, -280, -127, -31], "600 K": [-593, -403, -218, -78], "900 K": [-148, -430, -277, -114]}, "seebeck_coefficient_by_axis_microvolt_per_K": {"a": {"300 K": [-573, -378, -206, -80], "600 K": [-688, -500, -307, -136], "900 K": [-93, -500, -359, -173]}, "c": {"300 K": [-575, -379, -195, -60], "600 K": [-668, -475, -281, -112], "900 K": [-237, -492, -330, -146]}}, "conductivity_over_relaxation_time_1e18_per_ohm_m_s": {"300 K": [0.031, 0.31, 3.2, 33], "600 K": [0.032, 0.32, 3.2, 32], "900 K": [0.12, 0.34, 3.1, 30]}, "conductivity_over_relaxation_time_by_axis_1e18_per_ohm_m_s": {"a": {"300 K": [0.025, 0.25, 2.5, 30], "600 K": [0.027, 0.27, 2.8, 29], "900 K": [0.12, 0.3, 2.8, 29]}, "c": {"300 K": [0.043, 0.43, 4.5, 40], "600 K": [0.043, 0.42, 4.2, 37], "900 K": [0.13, 0.4, 3.8, 34]}}, "undoped_seebeck_coefficient_microvolt_per_K": {"600 K": 46, "900 K": 9}, "undoped_seebeck_coefficient_with_scattering_by_density_of_states_microvolt_per_K": {"600 K": 2, "900 K": -15}, "undoped_seebeck_coefficient_by_axis_microvolt_per_K": {"a": {"600 K": 151, "900 K": 65}, "c": {"600 K": -141, "900 K": -96}}, "undoped_conductivity_over_relaxation_time_1e18_per_ohm_m_s": {"600 K": 0.0042, "900 K": 0.12}, "undoped_conductivity_over_relaxation_time_by_axis_1e18_per_ohm_m_s": {"a": {"600 K": 0.004, "900 K": 0.12}, "c": {"600 K": 0.0045, "900 K": 0.12}}, "undoped_carriers_of_each_sign_per_cm3": {"600 K": 6.2e+16, "900 K": 1.9e+18}, "fermi_level_above_the_conduction_band_bottom_eV": {"300 K": [-0.09, -0.03, 0.04, 0.19], "600 K": [-0.26, -0.14, -0.01, 0.17], "900 K": [-0.38, -0.27, -0.09, 0.14]}, "conductivity_mass_in_electron_masses": {"300 K": [0.92, 0.91, 0.88, 0.84], "600 K": [0.88, 0.87, 0.87, 0.88], "900 K": [0.9, 0.9, 0.9, 0.93]}, "seebeck_mass_in_electron_masses": {"300 K": [1.9, 1.9, 2.1, 2.5], "600 K": [2.2, 2.2, 2.3, 2.4], "900 K": [2.3, 2.3, 2.3, 2.3]}, "highest_power_factor_over_relaxation_time_1e10_W_per_m_K2_s": {"300 K": 18, "600 K": 51, "900 K": 81}, "doping_at_that_power_factor_per_cm3": {"300 K": 6e+20, "600 K": 9e+20, "900 K": 1e+21}, "seebeck_coefficient_at_that_power_factor_microvolt_per_K": {"300 K": -95, "600 K": -134, "900 K": -163}, "with_a_coefficient_of_at_least_100_microvolt_per_K": {"highest_power_factor_over_relaxation_time_1e10_W_per_m_K2_s": {"300 K": 18}, "doping_at_that_power_factor_per_cm3": {"300 K": 5e+20}, "seebeck_coefficient_at_that_power_factor_microvolt_per_K": {"300 K": -100}}, "gap_of_these_bands_eV": 0.81}, "ground_state": {"method": "r²SCAN", "program": "dft", "energy_above_hull_meV_per_atom": 0, "magnetic_order": "none"}, "notes_on_the_results": {"notes": ["The undoped crystal's own electrons and holes change the coefficient by 10 μV/K or more up to 10¹⁹ per cm³ at 900 K, and the second set's often at heavier doping and lower temperature too. Those values hang on the gap, and on giving electrons and holes the same relaxation time. HSE06 gives these bands a gap of 0.93 eV.", "The bands have a gap of 0.81 eV, against a gap of 0.82 eV without spin–orbit coupling.", "Within 0.3 eV of their bottom, the conduction bands have minima at the zone-boundary point k = (0, 0, 1) (one valley), at the zone-boundary point k = (0, 0, 1) (one valley, shared by 3 bands of one spin, 0.06 eV higher) and at the zone-boundary point k = (0, 0, 1) (one valley, 0.16 eV higher). Here k is in the reciprocal axes of the conventional cell. Valleys with a barrier of under 15 meV between them count as one. Where the coupling parts the spins, a valley that is named for a point may lie beside it.", "The undoped values hang on the gap, and the coefficient above all on the assumption that electrons and holes have the same relaxation time. At 900 K the two sets disagree even in its sign, so the bands alone don't settle it. At 600 K they hold only for a perfect crystal, since a real one's defects can outnumber so few carriers. At 300 K the gap is too wide for the sums to give them.", "The highest power factor is sought among the dopings of 10¹⁷ to 10²¹ per cm³ that give the coefficient the carriers' own sign, and leave the Fermi level within 0.5 eV of the gap. At 900 K it is still rising at one of those limits. At 300 K its coefficient is under 100 μV/K in size, so the carriers' own conduction of heat would leave a poor thermoelectric.", "The remaining notes are on the crystal's structure and ground state.", "Without spin–orbit coupling, a narrow gap in r²SCAN of a compound of Sb, Te, Hg or Tl can be too wide as well as too narrow."]}, "run_times": {"this_property": ["r²SCAN+SOC single point with band energies, 3 runs (11 atoms, 75 k-points): from 23 s (bands at 20 k-points) to 78 s (bands at 118 k-points) on 16 vCPUs (AMD EPYC), summing to 2.9 min.", "BoltzTraP2, band interpolation and Boltzmann transport (11 atoms, 24 bands, 282 irreducible k-points): 8 s on 4 vCPUs (Intel Xeon).", "BoltzTraP2, band interpolation and search for valleys (11 atoms, 24 bands, 282 irreducible k-points): 4 s on 4 vCPUs (Intel Xeon).", "Together these used 47 vCPU-minutes."]}}